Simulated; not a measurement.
{"formula": "Rb2HgBrCl3", "space_group": "Immm", "property": "refractive index and optical absorption", "method": {"name": "r²SCAN+rVV10 by independent particles, moved to HSE06's gap, without excitons, local fields, phonons or spin–orbit coupling", "program": "dft", "known_error": "In our tests on 54 crystals with direct gaps over 1.2 eV, it missed the refractive index measured below the gap by 3% on average, while Abbe numbers were about a quarter too high, and absorption near the edge was often only half the measured."}, "notes": ["If p, d or f levels of Hg form a band edge, spin–orbit coupling mixes them, which can brighten a weak or forbidden transition, though not one that parity forbids, and can shrink the spread between polarisations.", "The onsets share the error of HSE06's gap. In our tests on 150 semiconductors to which it gave 1 to 4 eV, HSE06 missed the measured gap by 0.3 eV on average, and was up to about 1 eV too narrow in ionic ones.", "The remaining notes are on the crystal's structure and ground state.", "The gap of a halide in r²SCAN+rVV10 is typically 25 to 35% too narrow, by our tests."], "caution": "Some of these results are doubtful; see the notes after them.", "values": {"refractive_index_at_long_wavelengths": 1.79, "electronic_permittivity": 3.2, "refractive_index_at_589_nm": 1.85, "refractive_index_at_589_nm_by_polarisation": {"along a": 1.84, "along b": 1.91, "along c": 1.81}, "birefringence_at_long_wavelengths": 0.077, "birefringence_at_589_nm": 0.108, "abbe_number": null, "onset_of_direct_absorption_at_1_per_μm_eV": 3.63, "onset_above_band_gap_eV": 1.5, "onset_of_direct_absorption_at_10_per_μm_eV": 3.8, "direct_absorption_at_589_nm_per_μm": 0, "efficiency_of_an_ideal_solar_cell_0.5_μm_thick_by_direct_absorption_percent": 0.4}, "structure": {"cell": {"a": 5.333, "b": 5.46, "c": 16.109}, "sites": [["Rb", "4i", 0, 0, 0.361], ["Hg", "2a", 0, 0, 0], ["Br", "2d", 0.5, 0, 0.5], ["Cl", "2b", 0, 0.5, 0.5], ["Cl", "4i", 0, 0, 0.1629]], "relaxed_in": "r²SCAN+rVV10", "starting_structure": "a calculated one from the Alexandria database"}, "ground_state": {"method": "r²SCAN+rVV10", "program": "dft", "energy_above_hull_meV_per_atom": 51, "magnetic_order": "none"}, "notes_on_the_results": {"notes": ["Every transition is moved up by 0.74 eV, which makes the least direct gap 3.60 eV, as in HSE06. The band gap in HSE06 is 2.13 eV, and without phonons nothing is absorbed between the two.", "The transition across r²SCAN+rVV10's least direct gap, at Γ, is weak: its Kane energy 2|p|²/m is 0.71 eV, as a mean over polarisations (0.00 along a, 2.1 along b and 0.00 along c). The first transition at that point whose mean Kane energy is 1 eV or more lies 0.15 eV higher.", "Some polarisation reaches 1 per μm at 3.60 eV, and at 3.71 eV all of them do, a spread of 0.11 eV. By axis, it is first reached at 3.66 eV along a, 3.60 eV along b and 3.71 eV along c.", "Up to 11 eV, the mean ε₂, smoothed by 0.1 eV, has 5 peaks, of which the lowest in energy and the most prominent are 2.7 at 4.0 eV, 2.0 at 5.6 eV, 3.2 at 8.8 eV and 3.4 at 10.3 eV.", "The mean index rises by 0.0555 from 656 to 486 nm, for an Abbe number of 15.4, which doesn't count, since with phonons the crystal would absorb some of that light across its indirect gap.", "Sunlight (AM1.5G) offers 11.8 mA/cm² above the band gap of 2.13 eV, of which a film 500 nm thick on a mirror, with no reflection at its front, absorbs 0.3 by direct transitions. With only the radiative loss of a perfect absorber with that gap, a film's efficiency would be 0.4%. With so indirect a gap a real film also absorbs with a phonon's help, as silicon does, and could be far more efficient.", "Spin–orbit coupling, which is left out, narrows the least direct gap by 0.06 eV, and may move the onsets by as much."]}, "run_times": {"this_property": ["HSE06 single point with band energies (7 atoms, 64 k-points, bands at 3 k-points): 21 s on 16 vCPUs (Intel Xeon).", "r²SCAN+rVV10 single point with independent-particle optics (7 atoms, 72 k-points, 74 bands, k·p interpolation between the k-points): 44 s on 4 vCPUs (Intel Xeon).", "r²SCAN+rVV10 single point with independent-particle optics (7 atoms, 72 k-points, 1 k-point for the optics, 17 empty bands): 28 s on 4 vCPUs (Intel Xeon).", "Together these used 10 vCPU-minutes."]}}